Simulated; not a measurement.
{"subject": "Segregation of Cu in place of Si to the coincidence interface of B20 CoSi(001) with Ti-terminated TiN(111)", "series": ["Guests in place of Si at the coincidence interface of B20 CoSi(001) with Ti-terminated TiN(111), in which the guest changes", "Cu in place of Si at the interfaces of CoSi (B20), in which the other material or the faces that meet changes"], "method": "Plane-wave PAW r²SCAN, at a cutoff of 510 eV, with no spin–orbit coupling, zero-point energy or entropy. The periodic cell has 249 sites and one guest for every 1.15 nm² of the interface, 8.8 Å from its images. Its size is fixed, and its second interface, whose atoms are held, is 13.7 Å away across the CoSi. The learned potential PET-MAD proposed forms at the interface from 78 starts. r²SCAN relaxed 7 of those forms, mostly the likeliest to be lowest. The perfect crystal, in a cell of 128 sites, was searched likewise. Throughout, the perfect crystal included, the guest replaces one Si atom. It may prefer another sort of site, which isn't compared here. A guest beside a vacancy wasn't tried, and a large one may lie lower there. Nor was it tried on the sites of the TiN or inside that, where it may lie lower. Relaxations ran to 0.015 eV/Å, looser than the program's default, on 3 k-points with a Gaussian smearing of 0.25 eV. Each energy is a single point on 22 k-points, at a smearing of 0.15 eV, with a search for lower electronic states, extrapolated to no smearing. In those the program solves a few k-points and interpolates to the rest, which isn't its default, and the search's trials take a coarser mesh. The other cells' meshes are about as dense. The other methods are such single points on r²SCAN's lowest structures, scaled to their own volume of CoSi: PBEsol (480 eV, lengths × 1.0007) and RPBE (480 eV, lengths × 1.0174). Neighbours are an element's atoms up to 1.25 times as far as its nearest. A segregation energy is a form's energy less that of the guest's lowest form in the perfect crystal, so a negative one means that the interface binds it. Whether the guest would dissolve or precipitate isn't tested.", "known_errors": "In our tests on 6 cases at interfaces, twice the area moved the lowest segregation energy by 0.04 eV on average (8% of the mean size, and at most 0.11 eV), and the change in the work of separation by 0.07 eV on average (8% of the mean size, and at most 0.18 eV). Harder searches on other potentials found a form over 0.05 eV lower, in the bulk or at the interface, in none of 20 random cases, and on the faces in 4 of 20. None of those tests had a compound wire or SiO2. ", "lab_check": "Too few measurements could be compared to pass or fail our segregation energies at interfaces. Against the only one, a loosely measured enthalpy at Al's interface with Al₂O₃, r²SCAN bound the guest too weakly, by 57% of the measured size.", "clean_interface": {"method": "r²SCAN", "surface_cells_of_wire_and_partner": [6, 15], "angle_between_their_shortest_lattice_vectors_deg": 0.0, "wire_strain_percent": 0, "partner_principal_strains_percent": [1.5, -2.4], "wire_thickness_A": 13.7, "partner_thickness_A": 9.4, "wire_atoms_in_a_full_layer": 24, "wire_atoms_added_at_the_interface": 0, "wires_outer_layers": [{"atoms": 24, "spacing_from_the_partners_first_layer_A": 2.4}], "pairs_across_the_interface": {"Co-N": {"shortest_A": 3.25}, "Co-Ti": {"shortest_A": 2.31, "within_3.43_A": {"pairs_per_nm2": 25.2, "mean_A": 2.88}}, "Si-N": {"shortest_A": 3.25}, "Si-Ti": {"shortest_A": 2.39, "within_3.25_A": {"pairs_per_nm2": 22.6, "mean_A": 2.79}}}, "work_of_separation_J_m2": 3.92, "work_of_parting_one_layer_within_the_wire_J_m2": 3.14, "doubts": ["Some of these results are doubtful; see the notes after them."], "found_by": "learned potentials' searches over translations and the number of the wire's formula units, with the lowest forms relaxed in r²SCAN. The orientation and termination were chosen, and the interface was kept sharp.", "notes_on_the_results": {"doubts": ["It has an electronic state 0.20 eV a cell below the one in which it was relaxed."]}}, "doubts": ["Some of these results are doubtful; see the notes after them."], "in_the_perfect_crystal": [{"form": "in place of Si", "r²SCAN": {"site_without_the_guest": {"neighbours": "7 Co at a mean 2.35 Å and 6 Si at a mean 2.71 Å", "Voronoi_volume_A3": 10.6}, "guest_to_neighbours_A": {"Co": [2.4, 2.42, 2.42, 2.42, 2.49, 2.49, 2.49], "Si": [2.62, 2.62, 2.62, 2.63, 2.63, 2.63]}, "guest_Voronoi_volume_A3": 11.1, "largest_move_of_the_host_A": 0.11, "guest_Bader_charge_e": 0.01, "guest_Hirshfeld_moment_muB": 0.02}, "PBEsol": {"guest_Hirshfeld_moment_muB": 0.0}, "RPBE": {"guest_Hirshfeld_moment_muB": 0.0}}], "at_the_interface": [{"form": "in place of Si, 1.4 Å from the plane (the roomiest site)", "such_places_per_nm2": 0.87, "r²SCAN": {"site_without_the_guest": {"neighbours": "6 Co at a mean 2.47 Å, 5 Si at a mean 2.83 Å and 3 Ti at a mean 2.99 Å", "Voronoi_volume_A3": 12.6}, "guest_to_neighbours_A": {"Si": [2.4, 2.48], "Co": [2.4, 2.44, 2.48, 2.55, 2.65], "Ti": [2.69, 2.81, 3.2]}, "guest_Voronoi_volume_A3": 13.1, "largest_move_of_the_host_A": 0.13, "guest_Bader_charge_e": -0.25, "guest_Hirshfeld_moment_muB": 0.0, "segregation_energy_eV": -0.71}, "PBEsol": {"guest_Hirshfeld_moment_muB": 0.0}, "RPBE": {"guest_Hirshfeld_moment_muB": 0.0}}, {"form": "in place of Si, 1.6 Å from the plane", "such_places_per_nm2": 0.87, "r²SCAN": {"site_without_the_guest": {"neighbours": "6 Co at a mean 2.40 Å, 5 Si at a mean 2.77 Å and 3 Ti at a mean 3.13 Å", "Voronoi_volume_A3": 12.3}, "guest_to_neighbours_A": {"Co": [2.36, 2.4, 2.49, 2.52, 2.61, 2.87], "Si": [2.48, 2.5, 2.9, 2.91, 3.04], "Ti": [2.79, 2.93, 3.11]}, "guest_Voronoi_volume_A3": 12.9, "largest_move_of_the_host_A": 0.16, "guest_Bader_charge_e": -0.16, "guest_Hirshfeld_moment_muB": 0.0, "segregation_energy_eV": -0.56}}, {"form": "in place of Si, 1.0 Å from the plane", "such_places_per_nm2": 0.87, "r²SCAN": {"site_without_the_guest": {"neighbours": "5 Co at a mean 2.38 Å, 3 Ti at a mean 2.69 Å and 3 Si at a mean 2.63 Å", "Voronoi_volume_A3": 11.9}, "guest_to_neighbours_A": {"Co": [2.42, 2.43, 2.44, 2.46, 2.62], "Ti": [2.42, 2.71, 2.99], "Si": [2.43, 2.52, 2.55]}, "guest_Voronoi_volume_A3": 12.1, "largest_move_of_the_host_A": 0.17, "guest_Bader_charge_e": -0.52, "guest_Hirshfeld_moment_muB": 0.02, "segregation_energy_eV": -0.44}}, {"form": "in place of Si, 1.1 Å from the plane", "such_places_per_nm2": 0.87, "r²SCAN": {"site_without_the_guest": {"neighbours": "5 Co at a mean 2.34 Å, 2 Ti at a mean 2.62 Å and 3 Si at a mean 2.64 Å", "Voronoi_volume_A3": 11.9}, "guest_to_neighbours_A": {"Ti": [2.36, 2.8], "Co": [2.38, 2.4, 2.41, 2.47, 2.57], "Si": [2.51, 2.52, 2.65]}, "guest_Voronoi_volume_A3": 12.2, "largest_move_of_the_host_A": 0.14, "guest_Bader_charge_e": -0.46, "guest_Hirshfeld_moment_muB": 0.02, "segregation_energy_eV": -0.37}}, {"form": "in place of Si, 3.2 Å from the plane", "such_places_per_nm2": 0.87, "r²SCAN": {"site_without_the_guest": {"neighbours": "7 Co at a mean 2.36 Å and 6 Si at a mean 2.72 Å", "Voronoi_volume_A3": 10.6}, "guest_to_neighbours_A": {"Co": [2.44, 2.45, 2.45, 2.46, 2.46, 2.51, 2.52], "Si": [2.48, 2.56, 2.61, 2.62, 2.67, 2.81]}, "guest_Voronoi_volume_A3": 11.2, "largest_move_of_the_host_A": 0.2, "guest_Bader_charge_e": 0.01, "guest_Hirshfeld_moment_muB": 0.01, "segregation_energy_eV": -0.37}}, {"form": "in place of Si, 1.4 Å from the plane", "such_places_per_nm2": 0.87, "r²SCAN": {"site_without_the_guest": {"neighbours": "6 Co at a mean 2.44 Å, 5 Si at a mean 2.85 Å and 3 Ti at a mean 2.98 Å", "Voronoi_volume_A3": 12.5}, "guest_to_neighbours_A": {"Co": [2.38, 2.39, 2.53, 2.54, 2.6, 2.89], "Si": [2.62, 2.66, 2.9, 2.91, 2.97], "Ti": [2.72, 2.92, 3.13]}, "guest_Voronoi_volume_A3": 13.1, "largest_move_of_the_host_A": 0.16, "guest_Bader_charge_e": -0.18, "guest_Hirshfeld_moment_muB": 0.01, "segregation_energy_eV": -0.35}}, {"form": "in place of Si, 3.3 Å from the plane (the tightest site)", "such_places_per_nm2": 0.87, "r²SCAN": {"site_without_the_guest": {"neighbours": "7 Co at a mean 2.33 Å and 6 Si at a mean 2.74 Å", "Voronoi_volume_A3": 10.4}, "guest_to_neighbours_A": {"Co": [2.35, 2.36, 2.37, 2.43, 2.47, 2.48, 2.51], "Si": [2.51, 2.55, 2.59, 2.62, 2.72, 2.92]}, "guest_Voronoi_volume_A3": 10.9, "largest_move_of_the_host_A": 0.18, "guest_Bader_charge_e": -0.01, "guest_Hirshfeld_moment_muB": 0.01, "segregation_energy_eV": -0.06}}], "lowest_form": {"segregation_energy_eV": {"r²SCAN": -0.71, "PBEsol": -0.59, "RPBE": -0.55}, "agreement": "The methods agree on the sign. In r²SCAN, PBEsol and RPBE the interface binds the guest. They span 0.16 eV, or 23% of the largest."}, "cohesion": {"method": "The cell is parted between its two materials by 13 Å of vacuum, with a dipole correction, and relaxed. The change in the work of separation is the guest's energy on the faces less that in its lowest form at the interface (Rice and Wang's measure), so a positive one strengthens it and a negative one embrittles it. This is ideal brittle parting, with no plasticity, and it matters only as far as the guest gathers there. r²SCAN relaxed 6 forms on the faces, all but one from the potential. The two materials stay joined at the cell's second interface.", "lab_check": "This sort missed its lab check, of the sign of a guest's effect on adhesion. With the guest in the lowest form that counted on either face, r²SCAN (in some cases r²SCAN+rVV10) had the right sign in 12 of 13 cases where it lowers a measured adhesion, and in 6 of 11 where it raises one (3 of 11 before we found values on oxides' faces unsound, and stopped counting them). With the guest kept on the wire's face those were 9 of 13 and 9 of 11. Most of the measurements are loose, and a bare face can be far more reactive than a real one.", "doubts": ["Some of these results are doubtful; see the notes after them."], "with_the_guest_on_the_face_of_the_wire": {"form": "in place of Si, 3.0 Å beneath the outermost plane of the face of CoSi", "r²SCAN": {"site_without_the_guest": {"neighbours": "7 Co at a mean 2.35 Å and 6 Si at a mean 2.74 Å", "Voronoi_volume_A3": 10.7}, "guest_to_neighbours_A": {"Co": [2.4, 2.4, 2.42, 2.43, 2.48, 2.5, 2.51], "Si": [2.62, 2.63, 2.63, 2.66, 2.66, 2.69]}, "guest_Voronoi_volume_A3": 11.2, "largest_move_of_the_host_A": 0.15, "guest_Bader_charge_e": 0.01, "guest_Hirshfeld_moment_muB": 0.01, "change_in_work_function_eV": 0.01, "segregation_energy_eV": -0.11}, "PBEsol": {"guest_Hirshfeld_moment_muB": 0.0}, "RPBE": {"guest_Hirshfeld_moment_muB": 0.01}, "change_in_work_of_separation_eV_per_guest": {"r²SCAN": 0.6, "PBEsol": 0.5, "RPBE": 0.41}, "at_this_coverage": {"r²SCAN": {"J_m2": 0.08, "percent_of_the_clean_work": 2.1}}, "agreement": "The methods agree on the sign. In r²SCAN, PBEsol and RPBE it raises the work of separation of the interface. They span 0.19 eV, or 32% of the largest.", "on_another_form": "In PBEsol and RPBE the change is that of another of r²SCAN's forms there, which lies lower in those methods."}, "with_the_guest_on_the_face_of_the_other_material": {"form": "1.9 Å beyond the outermost plane of the face of TiN, with one Si site left empty on the other face", "r²SCAN": {"site_without_the_guest": {"neighbours": "5 Co at a mean 2.35 Å and 3 Si at a mean 2.65 Å"}, "guest_to_neighbours_A": {"Ti": [2.54, 2.56, 2.56], "N": [3.43, 3.43, 3.51]}, "largest_move_of_the_host_A": 0.12, "guest_Bader_charge_e": -0.75, "guest_Hirshfeld_moment_muB": 0.05, "change_in_work_function_eV": -0.19, "segregation_energy_eV": 0.78}, "PBEsol": {"guest_Hirshfeld_moment_muB": 0.09}, "RPBE": {"guest_Hirshfeld_moment_muB": 0.09}, "change_in_work_of_separation_eV_per_guest": {"r²SCAN": 1.49, "PBEsol": 1.69, "RPBE": 1.07}, "at_this_coverage": {"r²SCAN": {"J_m2": 0.21, "percent_of_the_clean_work": 5.3}}, "agreement": "The methods agree on the sign. In r²SCAN, PBEsol and RPBE it raises the work of this parting, which isn't the easiest. They span 0.62 eV, or 37% of the largest."}, "notes_on_the_results": {"doubts": ["In r²SCAN, PBEsol and RPBE, on the faces, the cell without the guest is magnetic, and the guest can change its moments.", "The clean CoSi parts more easily within itself, so this isn't where the joint would break, and its own atoms may also gain by staying on the other face."]}}, "structure": {"about": "The lowest form at the interface, relaxed in r²SCAN, in Å, from the guest outwards. The interface is normal to z.", "cell": [[8.764, 0.0, 0.0], [-4.382, 13.147, 0.0], [-0.73, 0.115, 23.059]], "atoms": "Cu 0.00 0.00 0.00; Si 1.33 2.00 0.05; Co -2.39 0.03 0.22; Co 2.43 -0.03 0.20; Co -0.97 2.20 -0.59; Si 1.35 -2.07 0.23; Co -0.93 -2.32 -0.48; Co 1.29 -1.31 -1.91; Ti -1.35 -0.39 2.30; Ti 1.56 -0.37 2.30; Co 0.00 0.90 -2.87; Si 2.09 0.80 -2.02; Si -2.16 0.83 -1.97; Si -0.84 -1.33 -2.66; Ti 0.09 2.32 2.19; N 0.11 -1.28 3.42; Ti 0.11 -3.07 2.22; Si -3.19 -2.12 0.17; Co 1.23 3.09 -1.96; Co -3.07 -1.31 -1.95; N -1.32 1.36 3.38; Si -3.29 2.11 0.03; N 1.57 1.42 3.36; Co 3.42 2.14 -0.83; Co 3.45 -2.26 -0.67; Si -0.88 3.03 -2.76; Ti -2.75 2.31 2.35; Ti 3.03 2.26 2.10; Si -0.03 4.32 -0.33; Si 4.36 0.02 -0.68; Co 0.00 -3.48 -2.77; Si -0.04 -4.49 -0.14; Si 2.11 -3.56 -1.89; N -2.81 -1.24 3.42; Si -2.22 -3.55 -1.90; Ti 0.10 0.53 4.61; Co -2.17 -0.05 -4.12; Si 3.51 -1.36 -2.79; Co 2.19 -0.04 -4.14; N 3.05 -1.24 3.37; Co 2.21 4.17 0.21; Co -2.25 4.16 0.22; Ti -4.25 -0.37 2.12; Ti -2.77 -3.06 2.39; Ti 3.03 -2.98 2.19; Co -3.12 3.08 -2.01; Si 1.31 -2.18 -4.13; Si 1.31 2.21 -4.19; Co -2.29 -4.38 0.33; Co 2.20 -4.47 0.33; Si -0.05 0.02 -4.99; N 0.10 4.04 3.38; Ti -1.33 -2.13 4.65; Co -4.35 0.89 -2.90; Ti 1.57 -2.12 4.63; N 1.58 -3.82 3.46; N -1.33 -3.90 3.48; Ti -2.82 0.50 4.59; Ti 3.06 0.53 4.55; Co -0.91 -2.21 -5.00; Co -0.92 2.16 -5.05; N -4.26 1.39 3.33; Si -3.05 -2.18 -4.14; Si -3.04 2.20 -4.20; Ti -1.39 4.99 2.23; Ti 1.57 4.95 2.33; Ti -1.34 3.14 4.59; Ti 1.58 3.13 4.56; Si 2.14 5.20 -1.94; Co 0.00 5.28 -2.81; Si -2.22 5.20 -1.93; N -2.82 4.08 3.40; N -1.35 -0.37 5.85; N 1.59 -0.36 5.85; Co 1.25 -5.69 -1.81; Si 4.33 -4.38 -0.35; Si -4.44 4.32 -0.54; Ti -1.36 -5.64 2.26; Ti 1.55 -5.56 2.40; N 0.11 2.28 5.84; Co 4.41 -3.49 -2.79; Co 2.19 -4.42 -4.04; Si -0.87 -5.72 -2.67; Co -2.19 4.36 -4.11; Co -2.18 -4.42 -4.05; Co 2.18 4.37 -4.12; Co 3.46 -2.22 -5.01; Co 3.46 2.16 -5.06; Co -0.90 6.47 -0.53; Co 1.28 -1.30 -6.30; Si -0.05 -4.36 -4.91; Si 1.33 6.48 0.24; N 0.12 -3.00 5.90; Si 4.33 0.02 -5.01; Si -0.05 4.40 -4.96; Ti 0.10 -4.73 4.69; Si -5.26 3.04 -2.86; Ti 4.48 -2.11 4.63; Si 2.14 0.84 -6.39; Si -2.24 0.85 -6.39; N 4.48 -3.85 3.41; N -2.82 2.27 5.84; Ti -4.28 4.96 2.16; N 3.04 2.27 5.82; Ti -4.29 3.14 4.57; Si -3.06 6.38 0.25; Co -3.11 -1.30 -6.30; Co 1.27 3.08 -6.32; N -2.82 -3.00 5.91; Ti 0.13 -1.25 7.10; Si 3.50 -5.73 -2.67; Ti -2.82 -4.76 4.66; N -4.27 -0.37 5.85; N 3.05 -3.00 5.89; Ti 3.06 -4.73 4.65; Co 0.01 0.90 -7.26; Si -0.86 -1.33 -7.16; Ti 1.56 1.37 7.05; N 0.10 -6.50 3.46; Ti -1.36 1.40 7.10; Co -4.38 5.28 -2.82; Ti 0.09 5.78 4.64; Ti 4.49 -5.59 2.24; Si 2.13 -3.54 -6.31; Si -2.24 -3.53 -6.29; Co -3.11 3.08 -6.33; Ti -2.82 -1.26 7.12; N -1.35 4.89 5.88; N -5.73 4.03 3.38; N 1.56 4.90 5.88; Ti 3.04 -1.24 7.11; Si 1.32 -6.55 -4.10; Si -0.87 3.02 -7.20; Si 4.33 -4.36 -4.91; N 3.02 -6.45 3.44; Ti -2.81 5.77 4.64; Co 0.01 -3.47 -7.17; Si -4.42 4.41 -4.97; Si 3.50 -1.34 -7.18; Ti 0.12 4.01 7.11; Co 5.65 -5.70 -1.85; Ti -1.36 -3.86 7.17; Ti 1.57 -3.89 7.13; Co -0.93 6.55 -4.97; N -1.35 -5.64 5.91; N 0.13 0.54 8.26; N 1.58 -5.63 5.92; Co -5.30 6.46 -0.54; Ti -4.25 1.37 7.10; Si 2.15 5.22 -6.33; Si -2.24 5.22 -6.34; Co -4.38 0.90 -7.27; Co 1.27 -5.68 -6.25; Si 3.52 3.03 -7.20; Ti -2.83 4.00 7.12; N -1.35 -2.12 8.33; N 1.57 -2.08 8.32; N -4.27 4.89 5.87; Co -2.16 -0.02 -8.52; N -2.82 0.49 8.33; Co 2.20 -0.04 -8.53; N 3.04 0.46 8.28; Co -0.01 5.26 -7.18; N -1.35 3.09 8.28; Si 1.33 -2.17 -8.60; Si 1.33 2.21 -8.63; N 1.56 3.13 8.30; Co 4.38 -3.47 -7.16; Si -0.86 -5.72 -7.09; Si -3.07 -2.15 -8.52; N 4.49 -5.63 5.92; Ti 4.51 -3.89 7.20; Ti -5.73 5.77 4.64; Si -3.06 2.21 -8.63; Si -0.01 0.02 -9.42; N 5.95 -6.46 3.47; Ti -1.31 -0.31 9.36; Si 5.70 -6.55 -4.10; N 0.14 -4.71 8.37; Ti 1.57 -0.29 9.52; Co -0.88 -2.20 -9.36; Ti 0.11 -6.51 7.17; Co -2.17 -4.40 -8.39; Co -0.91 2.17 -9.45; N 4.50 -2.13 8.38; Co 2.19 -4.40 -8.43; Ti 0.11 2.28 9.50; Si 3.50 -5.73 -7.10; Co -5.31 6.55 -4.97; Co -2.18 4.35 -8.49; Co 2.21 4.35 -8.49; N -4.28 3.09 8.31; Ti 0.12 -2.95 9.48; Co -4.38 5.27 -7.19; Ti -5.74 4.02 7.11; Ti 3.02 2.19 9.34; N -2.80 -4.75 8.43; N 3.03 -4.78 8.40; Ti 3.04 -6.49 7.18; Co 5.65 -5.68 -6.24; N 0.11 5.75 8.37; Ti -2.81 2.22 9.51; Si -0.01 -4.36 -9.28; Co 3.43 -2.24 -9.45; Co 3.45 2.18 -9.50; Si -0.04 4.42 -9.35; Si 4.31 0.05 -9.41; Ti 3.00 -2.98 9.45; Ti -2.79 -2.98 9.61; Ti -4.27 -0.38 9.54; N -2.82 5.74 8.38; Ti -1.35 4.82 9.43; Si 1.32 -6.54 -8.53; Ti 1.56 4.83 9.60; Co 1.28 -1.27 -10.87; Ti -1.29 -5.67 9.40; Si 4.31 -4.34 -9.25; Co -3.12 -1.27 -10.64; Si -2.22 0.87 -10.96; Ti 1.55 -5.68 9.55; Si -4.40 4.44 -9.37; Co 1.30 3.18 -10.75; Ti 5.94 -6.50 7.18; Si 2.16 0.98 -11.17; Co -0.91 -6.58 -9.29; Si -2.23 -3.53 -10.65; Co -0.80 0.97 11.43; Ti -4.31 4.79 9.53; Si -0.99 -1.41 -11.49; N -5.74 5.70 8.36; Co -3.07 3.18 -10.77; Si 2.85 -1.24 11.49; Si 2.18 -3.50 -11.18; Co 3.44 -6.61 -9.33; Co -0.13 -3.55 -11.48; Ti 4.49 -5.63 9.64; Co 3.68 1.08 11.42; Si -1.57 3.27 11.52; Si 5.70 -6.56 -8.44; Co 1.31 -5.61 -10.68; Si 2.18 5.32 -10.75; Si 2.81 3.40 11.50; Si -2.19 5.33 -10.97; Si -1.06 -5.61 -11.33; Co 0.07 5.42 -11.50; Co 4.51 -3.51 -11.47; Co 5.63 -5.64 -10.47; Si 3.57 -5.61 -11.36; Co -4.40 5.51 -11.51"}, "notes_on_the_results": {"doubts": ["r²SCAN gives CoSi moments here that are probably that functional's error, and which have moved its values at such interfaces by up to about 30%. So the other methods are the better guide.", "In r²SCAN, at the interface, the cell without the guest is magnetic, which may be an artefact."]}, "run_times": ["relaxations with the learned potential PET-MAD, which propose the guest's sites, 3 runs (128 to 249 atoms): 74 to 583 s each on 16 vCPUs (AMD EPYC).", "r²SCAN relaxation, 2 runs (128 atoms): 131 to 205 s each on 8 vCPUs (AMD EPYC).", "r²SCAN single point, with a search for lower electronic states, in the DFT code, 3 runs (128 to 249 atoms): 32 to 314 s each on one H200.", "r²SCAN single point, with a search for lower electronic states, in the DFT code (128 atoms): 4,499 s on 16 vCPUs (Intel Xeon).", "PBEsol stresses of the perfect crystal, for its lattice, in the DFT code (8 atoms): 11 s on 16 vCPUs (AMD EPYC).", "PBEsol single point, with a search for lower electronic states, in the DFT code (128 atoms): 532 s on 16 vCPUs (Intel Xeon).", "PBEsol single point, with a search for lower electronic states, in the DFT code, 3 runs (128 to 249 atoms): 21 to 77 s each on one H200.", "RPBE stresses of the perfect crystal, for its lattice, in the DFT code (8 atoms): 11 s on 16 vCPUs (AMD EPYC).", "RPBE single point, with a search for lower electronic states, in the DFT code (128 atoms): 1,367 s on 16 vCPUs (Intel Xeon).", "RPBE single point, with a search for lower electronic states, in the DFT code, 5 runs (128 to 249 atoms): 24 to 125 s each on one H100.", "r²SCAN relaxation, 2 runs (249 atoms): 16 to 61 s each on one H200.", "r²SCAN relaxation, 8 runs (249 atoms): 256 to 640 s each on 16 vCPUs (AMD EPYC, Intel Xeon).", "r²SCAN single point, with a search for lower electronic states, in the DFT code, in which at least one calculation stopped for want of memory, 6 runs: 263 to 1,449 s each on 32 vCPUs (AMD EPYC).", "r²SCAN single point, with a search for lower electronic states, in the DFT code, 9 runs (249 atoms): 105 to 287 s each on one H100.", "r²SCAN single point, with a search for lower electronic states, in the DFT code (249 atoms): 2,810 s on 32 vCPUs (AMD EPYC).", "PBEsol single point, with a search for lower electronic states, in the DFT code, 4 runs (249 atoms): 36 to 114 s each on one H100.", "RPBE single point, with a search for lower electronic states, in the DFT code, 2 runs (249 atoms): 40 to 80 s each on one H200.", "r²SCAN relaxation, 7 runs (249 atoms): 60 to 71 s each on one H100."]}